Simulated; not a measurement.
{"formula": "CdSiN2", "space_group": "Pna2_1", "property": "orbital make-up of the electronic states", "method": {"name": "r²SCAN, with Löwdin's projections of the states", "program": "our DFT code", "known_error": "In our tests on 61 crystals, our DFT code and VASP agreed within 0.05 eV on a centre and 1 point on a share nine times in ten, but another choice of orbitals often changes a share by 10 to 60% of itself, and typically moves a centre by 0.1 eV, or by 0.3 for an early metal's d and 0.7 for a metal's p."}, "notes": ["Our DFT code projects the states on free atoms' orbitals, made orthogonal by Löwdin's method, and our own script averages over energy, so counts and shares are approximate.", "A shell's centre is the mean energy of the middle 80% of its filled states, over all its element's atoms, and its marks are the means around their 10% and 90% points. Its count includes its share of the bonds, so a formally empty shell has one too.", "What a shell has below the lowest energy that is counted, as in the 2s bands of N, O and F, is left out, so its count can be short.", "In our tests against measurement (in arXiv:1505.05245 and arXiv:2007.11150), r²SCAN put the d states of Zn and Cd 1.6 to 3.2 eV too high.", "Energies are from the valence-band top, and states are counted down to −12 eV, or −17 for Cd 4d. A shell may have gaps between its marks, so its centre is a mean and needn't be a level. Weight in a distant band can pull a mark far out, and the centre too.", "The shares of the highest filled and the lowest empty state are means over any states that are degenerate with them. Those within 0.3 eV can differ, since a flatter band nearby can outweigh that state.", "The remaining notes are on the crystal's structure and ground state.", "The gap in r²SCAN is typically 20 to 30% too narrow, by our tests."], "caution": "Some of these results are doubtful; see the notes after them.", "structure": {"cell": {"a": 5.379, "b": 6.714, "c": 5.25}, "sites": [["Cd", "4a", 0.0756, 0.1241, 0], ["Si", "4a", 0.0628, 0.6248, 0.0036], ["N", "4a", 0.0375, 0.5801, 0.3303], ["N", "4a", 0.1244, 0.1696, 0.4274]], "relaxed_in": "r²SCAN", "starting_structure": "a calculated one from the Alexandria database"}, "values": {"filled_shells": {"Cd 4d": {"electrons_per_atom": 10.0, "centre_eV": -7.55, "lower_mark_eV": -8.2, "upper_mark_eV": -6.1}, "Si 3p": {"electrons_per_atom": 1.2, "centre_eV": -5.0, "lower_mark_eV": -7.9, "upper_mark_eV": -2.2}, "N 2p": {"electrons_per_atom": 4.6, "centre_eV": -3.15, "lower_mark_eV": -7.3, "upper_mark_eV": -0.7}}, "shares_within_0.3_eV_of_the_valence_band_top_percent": {"N 2p": 90, "Cd 4d": 5, "Si 3p": 1, "the rest": 4}, "shares_within_0.3_eV_of_the_conduction_band_bottom_percent": {"N 2p": 17, "the rest": 82}, "shares_of_the_highest_filled_state_percent": {"N 2p": 91, "Cd 4d": 5, "Si 3p": 1, "the rest": 4}, "shares_of_the_lowest_empty_state_percent": {"N 2p": 13, "the rest": 86}}, "ground_state": {"method": "r²SCAN", "program": "our DFT code", "energy_above_hull_meV_per_atom": 17, "magnetic_order": "none"}, "notes_on_the_results": {"notes": ["The rest of the states lies in shells that aren't named, such as most elements' outer s, or in no orbital, as between the atoms. At the conduction-band bottom it is so large that the named shells are a poor description. Most metals' empty p shells aren't projected on, so their neighbours' counts and shares take in part of that weight.", "The remaining notes are on the crystal's structure and ground state.", "Learned potentials relaxed some other structures of this formula and put them higher, and DFT didn't calculate them, so one may still be lower."]}, "run_times": {"this_property": ["Our DFT code, r²SCAN single point with density of states (16 atoms, 100 k-points, 1,089-point k-mesh for the density of states): 29 s on 16 vCPUs (AMD EPYC)."]}}